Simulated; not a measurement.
{"material": "amorphous Mg₅₀Zr₅₀ oxide", "nominal_atomic_percent": {"Mg": 20.0, "O": 60.0, "Zr": 20.0}, "how_its_cells_were_made": "The learned potential PET-MAD-S 1.6 cooled 6 melts of about 100 atoms (starting temperature 3500 to 3900 K) at 79 to 710 K/ps, with its pressure corrected to DFT's, to 45% of their starting temperature, and then to 300 K in a few ps. VASP, in r²SCAN+rVV10 without spin, then relaxed each glass's atoms and volume at 0 K. Springs kept the hot anions from pairing. So fast a quench leaves more disorder than a real glass has, and the composition may really crystallise or unmix.", "cell": "Number 4 of 6. One cell's values scatter about the glass's.", "atoms_in_the_cell": {"Mg": 20, "O": 60, "Zr": 20}, "structure": {"method": "A learned potential's quench, last relaxed in r²SCAN+rVV10 by our DFT code.", "cubic_cell_side_angstrom": 10.598, "positions_angstrom": {"Mg": [[2.35, 6.94, 3.08], [8.68, 7.58, 10.05], [7.49, 6.2, 4.2], [2.55, 4.68, 10.53], [3.96, 1.97, 7.58], [4.33, 2.19, 10.2], [0.81, 9.7, 1.39], [9.99, 7.85, 3.71], [1.21, 2.28, 9.95], [0.58, 7.28, 0.76], [1.51, 9.16, 8.71], [7.47, 2.75, 1.32], [6.41, 7.81, 8.52], [10.33, 5.28, 5.45], [7.82, 10.55, 2.68], [7.09, 9.22, 5.25], [4.83, 4.73, 6.94], [8.97, 5.21, 1.49], [4.6, 9.74, 7.67], [4.84, 7.2, 5.41]], "O": [[1.25, 4.03, 6.18], [8.97, 7.09, 5.52], [6.19, 0.05, 4.04], [5.84, 8.53, 6.71], [6.93, 6.69, 10.57], [2.0, 8.68, 10.53], [2.75, 2.73, 0.58], [3.83, 2.85, 3.33], [8.6, 6.86, 2.54], [7.47, 1.0, 9.2], [4.25, 0.28, 1.35], [8.34, 7.32, 8.09], [6.53, 5.42, 2.59], [2.79, 9.2, 7.28], [10.32, 9.91, 8.38], [9.9, 2.19, 8.64], [4.79, 0.71, 9.02], [9.05, 1.35, 3.58], [7.79, 3.87, 8.09], [3.29, 5.83, 6.28], [7.57, 9.22, 9.69], [6.22, 7.91, 3.9], [5.69, 3.0, 0.69], [9.82, 8.91, 0.39], [6.34, 2.8, 3.34], [1.25, 4.17, 8.97], [8.43, 1.05, 1.12], [2.19, 6.22, 1.09], [6.55, 9.46, 1.63], [4.76, 3.52, 8.68], [0.41, 0.81, 0.36], [4.24, 0.51, 6.25], [8.85, 9.43, 3.86], [4.93, 8.69, 9.54], [6.72, 2.17, 5.96], [9.89, 6.07, 10.48], [4.54, 7.82, 1.76], [0.89, 8.13, 2.52], [3.04, 6.16, 9.08], [1.3, 3.02, 3.12], [3.74, 5.46, 3.44], [6.07, 5.86, 8.18], [4.57, 5.29, 0.48], [7.97, 4.18, 0.02], [9.94, 5.19, 7.46], [1.13, 5.79, 4.24], [8.54, 4.66, 5.13], [0.75, 7.47, 7.83], [8.86, 3.59, 2.58], [1.22, 0.94, 5.7], [0.98, 0.49, 2.81], [3.98, 3.19, 5.89], [6.22, 5.66, 5.66], [10.52, 3.43, 0.48], [3.52, 0.37, 3.86], [0.47, 9.04, 5.42], [2.14, 1.68, 8.3], [3.49, 8.42, 4.35], [8.58, 10.13, 6.39], [9.44, 2.08, 6.01]], "Zr": [[9.27, 0.02, 10.02], [6.7, 7.37, 1.84], [8.04, 2.91, 4.41], [4.79, 9.51, 2.99], [2.5, 4.26, 4.5], [0.74, 2.33, 7.09], [1.77, 5.75, 7.63], [2.7, 1.5, 2.31], [5.97, 10.28, 10.31], [3.54, 7.39, 0.03], [6.11, 4.67, 9.83], [10.32, 2.15, 2.02], [9.7, 4.33, 9.37], [4.99, 1.72, 4.76], [2.5, 9.86, 5.49], [9.94, 0.17, 4.96], [4.97, 4.29, 2.29], [8.0, 1.91, 7.55], [7.81, 5.66, 6.96], [9.74, 8.41, 7.02]]}}, "density": {"method": "The volume that VASP's r²SCAN+rVV10 gave after the learned potential's quench.", "known_error": "It was 4% from the measured density (root mean square) in 45 oxide glasses and dense films.", "g_per_cm3": 4.56}, "thermal_conductivity": {"method": "Calculated by the harmonic theory of Allen and Feldman, in r²SCAN+rVV10 without spin, by our plane-wave PAW DFT code. That relaxed the cell's atoms again at its volume, to 0.003 eV/Å, and found its force constants by perturbation theory, at 500 eV and Γ. They were interpolated to 4×4×4 wavevectors, with the long-ranged forces of the Born charges. A mode's diffusivity sums its couplings to the others by the heat flux, and we gave that sum's delta function a Gaussian's standard deviation of 1.2 meV, which is four spacings of the lower half of the modes. The modes have Bose–Einstein statistics, and the structure is frozen at every temperature. Anharmonicity, the long free paths of sound waves, any electrons' heat and a film's interfaces are left out.", "known_error": "It usually reads low, and it failed its check on films. For about 55 bulk oxide glasses at room temperature, it gave a median 0.8 of the measured value, and 0.65 to 1.1 for eight in ten. About a quarter of those were measured as diffusivities, which we multiplied by our own heat capacities. For 19 oxide and nitride films the median was 0.8 too, but that range was 0.5 to 1.6, and it predicted the changes between one laboratory's films no better than assuming none. In–Zn and In–Ga–Zn oxides read 0.45 to 0.75, and no oxide of Hf or Zr could be checked. Other temperatures are nearly unchecked, and the cold values can be much lower still, as Si₃N₄'s was at 100 K.", "at_300_k_w_per_m_k": 1.13, "along_x_y_and_z_at_300_k_w_per_m_k": [1.16, 1.1, 1.12], "by_temperature_w_per_m_k": {"100 K": 0.503, "150 K": 0.748, "200 K": 0.923, "250 K": 1.04, "300 K": 1.13, "400 K": 1.23, "500 K": 1.28, "600 K": 1.31}}, "dielectric_response": {"method": "Perturbation theory in r²SCAN+rVV10 by our DFT code, on a shifted 2×2×2 mesh, with the ions' part from the harmonic modes at Γ. One soft mode can dominate that part in a cell.", "known_error": "These weren't themselves checked against measurements. In 356 oxide cells both constants were a median 2% above those of a method in VASP, whose static constant erred by about 25% against measured oxides. That one was 1.6 to 1.8 times too high for five of nine films with much La or Zr, and only 0.4 to 0.6 of the four highest measured constants, those of Nb₂O₅, SrTa₂O₆, LaLuO₃ and a bismuth borate.", "electronic_dielectric_constant": 3.97, "static_dielectric_constant": 18.7, "mean_born_charges_e": {"Mg": 2.09, "O": -2.33, "Zr": 4.89}}, "notes_on_the_results": {"remarks": ["2 of the 6 melts showed Bragg peaks at first, and ended amorphous only when cooled again, faster."]}, "run_times": ["r²SCAN+rVV10 relaxation, perturbation theory with a field and Allen–Feldman sums in our DFT code (100 atoms): 435 s on 16 vCPUs (AMD EPYC)."]}